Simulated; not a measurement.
{"material": "amorphous Ge₂₉Sb₁₂Se₃₇S₂₂", "nominal_atomic_percent": {"Ge": 29.0, "S": 22.0, "Sb": 12.0, "Se": 37.0}, "how_its_cells_were_made": "A learned potential (a NEP) cooled 6 melts of about 100 atoms (starting temperature 1200 K) at 0.7 K/ps, under 0.3 GPa, and another, PET-MAD, annealed them. VASP, in r²SCAN+rVV10 without spin, then relaxed each glass's atoms and volume at 0 K. The melts were cooled under a load, which was chosen to bring six trial glasses near their measured densities. So fast a quench leaves more disorder than a real glass has, and the composition may really crystallise or unmix.", "cell": "Number 2 of 6. One cell's values scatter about the glass's.", "atoms_in_the_cell": {"Ge": 29, "S": 22, "Sb": 12, "Se": 37}, "structure": {"method": "A learned potential's quench, last relaxed in r²SCAN+rVV10 by our DFT code.", "cubic_cell_side_angstrom": 14.155, "positions_angstrom": {"Ge": [[8.65, 4.72, 8.59], [9.07, 0.93, 8.47], [10.44, 4.64, 4.54], [13.51, 3.41, 12.27], [4.53, 0.62, 8.98], [7.63, 13.95, 13.26], [1.98, 13.99, 2.91], [0.6, 13.47, 13.7], [8.97, 2.83, 5.47], [1.07, 10.43, 7.18], [3.02, 7.71, 1.71], [8.02, 7.96, 12.93], [2.25, 7.88, 12.31], [9.25, 13.89, 2.31], [0.82, 5.93, 9.82], [3.78, 4.75, 3.83], [12.52, 9.65, 5.19], [6.9, 2.21, 4.16], [7.61, 8.9, 6.43], [13.27, 6.68, 12.89], [9.02, 10.95, 0.22], [8.0, 7.93, 9.94], [10.55, 6.66, 6.0], [7.5, 12.48, 7.41], [4.52, 0.79, 4.91], [12.15, 12.69, 7.54], [11.55, 4.27, 1.38], [5.39, 5.85, 0.15], [1.82, 12.41, 9.67]], "S": [[7.45, 5.85, 13.4], [12.08, 5.09, 11.85], [8.77, 9.24, 8.34], [12.45, 1.5, 12.0], [7.04, 11.95, 14.06], [1.13, 8.86, 1.44], [0.42, 10.58, 5.07], [5.91, 1.19, 13.73], [6.2, 11.42, 9.05], [13.9, 11.98, 12.25], [9.22, 8.22, 5.02], [8.46, 8.86, 0.76], [1.15, 5.95, 13.15], [6.99, 6.0, 9.5], [7.61, 4.19, 6.71], [12.13, 9.21, 3.06], [13.19, 8.65, 11.82], [13.3, 14.09, 6.23], [10.76, 0.86, 3.51], [10.39, 1.73, 6.76], [4.23, 7.8, 13.88], [7.76, 14.06, 11.06]], "Sb": [[12.56, 13.37, 4.0], [12.59, 10.35, 13.55], [7.5, 3.62, 1.91], [4.03, 8.77, 5.33], [0.05, 2.66, 8.71], [6.37, 3.06, 11.9], [4.01, 13.72, 0.22], [12.87, 1.06, 0.33], [3.77, 9.08, 9.14], [5.5, 12.93, 10.75], [13.84, 7.36, 2.84], [2.09, 0.77, 7.69]], "Se": [[3.01, 2.43, 5.97], [1.29, 3.53, 10.86], [7.11, 14.09, 3.2], [2.4, 0.25, 12.43], [2.39, 5.44, 1.9], [13.61, 11.17, 8.78], [1.59, 12.2, 1.33], [5.93, 5.69, 2.52], [3.35, 1.46, 1.84], [2.94, 12.91, 4.7], [9.81, 7.61, 11.44], [9.97, 11.62, 2.28], [4.29, 4.1, 13.24], [10.38, 11.28, 12.5], [4.71, 8.92, 2.82], [2.72, 6.56, 5.18], [3.1, 11.53, 7.6], [12.8, 7.58, 6.26], [0.02, 1.13, 3.17], [3.32, 6.63, 10.42], [9.52, 0.74, 0.13], [11.0, 13.57, 9.33], [6.56, 9.1, 11.46], [10.91, 11.25, 6.02], [12.63, 4.32, 3.63], [2.86, 10.66, 11.05], [5.86, 7.31, 6.45], [10.61, 5.99, 8.28], [6.72, 10.88, 5.53], [9.38, 5.38, 2.5], [5.96, 0.38, 7.03], [0.87, 4.81, 7.58], [9.18, 3.02, 10.1], [12.09, 6.8, 0.83], [4.71, 2.8, 9.96], [1.56, 8.28, 7.98], [0.15, 3.22, 0.35]]}}, "density": {"method": "The volume that VASP's r²SCAN+rVV10 gave after the learned potential's quench.", "known_error": "It was about 4% under the measured density in 32 chalcogenide glasses and films.", "g_per_cm3": 4.21}, "thermal_conductivity": {"method": "Calculated by the harmonic theory of Allen and Feldman, in r²SCAN+rVV10 without spin, by our plane-wave PAW DFT code. That relaxed the cell's atoms again at its volume, to 0.003 eV/Å, and found its force constants by perturbation theory, at 300 eV and Γ. They were interpolated to 4×4×4 wavevectors, with the long-ranged forces of the Born charges. A mode's diffusivity sums its couplings to the others by the heat flux, and we gave that sum's delta function a Gaussian's standard deviation of 0.45 meV, which is four spacings of the lower half of the modes. The modes have Bose–Einstein statistics, and the structure is frozen at every temperature. Anharmonicity, the long free paths of sound waves, any electrons' heat and a film's interfaces are left out.", "known_error": "It usually reads low, and it failed its check on changes. For about 35 chalcogenide glasses and films at room temperature, it gave a median of about 0.75 of the measured value, and 0.6 to 1.15 for eight in ten. Most bulk selenides read about 0.7, as did Ge₂Sb₂Te₅, the best-measured film, while one laboratory's films and two Te-rich glasses mostly read high. It followed the changes among bulk Ge–Ga–Se glasses, but among like tellurides it did worse than assuming none. Other temperatures are unchecked, and many such glasses soften or crystallise below 600 K.", "at_300_k_w_per_m_k": 0.168, "along_x_y_and_z_at_300_k_w_per_m_k": [0.154, 0.177, 0.172], "by_temperature_w_per_m_k": {"100 K": 0.148, "150 K": 0.159, "200 K": 0.164, "250 K": 0.166, "300 K": 0.168, "400 K": 0.169, "500 K": 0.17, "600 K": 0.17}}, "dielectric_response": {"method": "Perturbation theory in r²SCAN+rVV10 by our DFT code, on one shifted k-point, with the ions' part from the harmonic modes at Γ. One soft mode can dominate that part in a cell.", "known_error": "These weren't checked against measurements, and defect levels in a quenched cell's gap can inflate them. In 99 chalcogenide cells the electronic constant was a median 6% above that of a method in VASP, and the static one 9%.", "electronic_dielectric_constant": 7.82, "static_dielectric_constant": 15.2, "mean_born_charges_e": {"Ge": 2.36, "S": -1.79, "Sb": 2.38, "Se": -1.56}}, "run_times": ["r²SCAN+rVV10 relaxation, perturbation theory with a field and Allen–Feldman sums in our DFT code (100 atoms): 746 s on 16 vCPUs (AMD EPYC)."]}